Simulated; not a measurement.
{"material": "amorphous Sr₀.₈Mg₀.₂O₁ on 4H-SiC", "family": "amorphous insulators on GaN and silicon carbide", "design": {"channel": "4H-SiC", "host": "Sr", "guest": "Mg", "share": 0.2, "nitrogen": 0}, "what": "one periodic stack of amorphous Sr₀.₈Mg₀.₂O₁ and 4H-SiC(0001), with two interfaces", "formula": "Mg10Sr40C120H24O62Si120", "method": "Quenched from the melt with the learned potential PET-MAD, and partly relaxed in r²SCAN with the channel's inner planes held. The barriers use this stack's line-up, HSE06 edges for the channel, and dielectric-dependent PBE0 edges for the vibrating glass. The channel is two mirrored halves, whose backs are capped with hydrogen and face each other across a gap.", "check_against_measurements": {"summary": "Barriers for holes were compared with 18 photoemission values from three groups, mostly of simple oxides on GaN. A change of insulator within one group's values was 0.63 eV off, against 1.03 eV for predicting no change, but among the metal oxides alone it was hardly better than predicting no change. Barriers for electrons failed the same check (1.6 eV off, no better than no change), and oxynitrides, the interface's own dipole and the other properties are unchecked.", "properties": {"barrier for holes": {"bar": "missed, with an error in a change of 0.63 eV, where 0.5 was allowed and predicting no change gives 1.03", "least_change_taken_as_resolved": "0.65 eV"}}, "failed": {"barrier for electrons": "an error in a change of 1.63 eV, against a bar of 0.50 and 1.60 for predicting no change"}}, "known_limit": "Against 12 measured cases on GaN and SiC, ten of this method's conduction edges were within about 0.8 eV, as often high as low. MgO's was about 3 eV too low, and that of an oxide of Al and Ti 1.5 eV too high. So a change in the barrier for electrons between insulators was no better than predicting none.", "caveats": ["By our own rule, a cell is partly crystallised if its cations' strongest Bragg peak is over half a perfect crystal's. Glassy ones have 0.15 to 0.4 of it, and some lie between.", "The hybrid's gaps of these glasses can miss those of real films by about 2 eV either way. Silica's is 9.9 eV against a measured 8.9 (Afanas'ev and Stesmans, 2000), and MgO's barriers on GaN are 2.3 eV for holes and 0.1 for electrons, against a measured 1.2 and 2.8 (Supardan and colleagues, 2019)."], "quench_ps": 13.8, "partly_crystallised": false, "strongest_bragg_peak_of_the_cations": 0.176, "barriers_ev": {"electrons": 0.572, "holes": 0.877}, "r2scan_gap_at_one_k_point_ev": 1.228, "largest_force_left_ev_angstrom": 0.428, "structure_from_learned_potential": {"lattice_angstrom": [[9.228, 5.328, 0.0], [-9.228, 5.328, 0.0], [0.0, 0.0, 51.832]], "sites_fractional": [["Si", 0.0029, 0.5015, 0.5305], ["Si", 0.1679, 0.8336, 0.5293], ["Si", 0.9992, 0.0004, 0.5208], ["Si", 0.1702, 0.3365, 0.5303], ["Si", 0.3317, 0.6677, 0.5284], ["Si", 0.335, 0.1624, 0.5293], ["Si", 0.5024, 0.4991, 0.5289], ["Si", 0.6615, 0.8301, 0.5307], ["Si", 0.499, 0.9982, 0.5281], ["Si", 0.669, 0.3344, 0.5293], ["Si", 0.832, 0.6706, 0.529], ["Si", 0.8371, 0.1691, 0.5313], ["C", 0.1653, 0.6668, 0.5168], ["C", 0.3326, 0.9988, 0.5161], ["C", 0.1693, 0.1686, 0.5174], ["C", 0.3351, 0.5003, 0.5169], ["C", 0.5, 0.8326, 0.5163], ["C", 0.5002, 0.3312, 0.517], ["C", 0.6658, 0.6675, 0.5168], ["C", 0.8301, 0.9989, 0.5175], ["C", 0.6696, 0.1675, 0.5175], ["C", 0.8352, 0.5025, 0.5175], ["C", 0.0007, 0.8332, 0.5161], ["C", 0.0028, 0.3343, 0.5178], ["Si", 0.1663, 0.6665, 0.4804], ["Si", 0.3335, 0.9997, 0.48], ["Si", 0.168, 0.168, 0.4797], ["Si", 0.3335, 0.5003, 0.4804], ["Si", 0.4998, 0.8327, 0.4802], ["Si", 0.5003, 0.3328, 0.4804], ["Si", 0.6658, 0.6665, 0.4804], ["Si", 0.8314, 0.9997, 0.4799], ["Si", 0.6676, 0.1674, 0.4807], ["Si", 0.8336, 0.5001, 0.4807], ["Si", 0.0001, 0.8323, 0.4793], ["Si", 0.0004, 0.3341, 0.4809], ["C", 0.1667, 0.5, 0.4681], ["C", 0.3333, 0.8333, 0.4681], ["C", 0.1667, 1.0, 0.4681], ["C", 0.3333, 0.3333, 0.4681], ["C", 0.5, 0.6667, 0.4681], ["C", 0.5, 0.1667, 0.4681], ["C", 0.6667, 0.5, 0.4681], ["C", 0.8333, 0.8333, 0.4681], ["C", 0.6667, 1.0, 0.4681], ["C", 0.8333, 0.3333, 0.4681], ["C", 0.0, 0.6667, 0.4681], ["C", 0.0, 0.1667, 0.4681], ["Si", 0.1667, 0.5, 0.4316], ["Si", 0.3333, 0.8333, 0.4316], ["Si", 0.1667, 1.0, 0.4316], ["Si", 0.3333, 0.3333, 0.4316], ["Si", 0.5, 0.6667, 0.4316], ["Si", 0.5, 0.1667, 0.4316], ["Si", 0.6667, 0.5, 0.4316], ["Si", 0.8333, 0.8333, 0.4316], ["Si", 0.6667, 1.0, 0.4316], ["Si", 0.8333, 0.3333, 0.4316], ["Si", 0.0, 0.6667, 0.4316], ["Si", 0.0, 0.1667, 0.4316], ["C", 0.1667, 0.6667, 0.4194], ["C", 0.3333, 0.0, 0.4194], ["C", 0.1667, 0.1667, 0.4194], ["C", 0.3333, 0.5, 0.4194], ["C", 0.5, 0.8333, 0.4194], ["C", 0.5, 0.3333, 0.4194], ["C", 0.6667, 0.6667, 0.4194], ["C", 0.8333, 0.0, 0.4194], ["C", 0.6667, 0.1667, 0.4194], ["C", 0.8333, 0.5, 0.4194], ["C", 0.0, 0.8333, 0.4194], ["C", 0.0, 0.3333, 0.4194], ["Si", 0.1667, 0.6667, 0.383], ["Si", 0.3333, 0.0, 0.383], ["Si", 0.1667, 0.1667, 0.383], ["Si", 0.3333, 0.5, 0.383], ["Si", 0.5, 0.8333, 0.383], ["Si", 0.5, 0.3333, 0.383], ["Si", 0.6667, 0.6667, 0.383], ["Si", 0.8333, 0.0, 0.383], ["Si", 0.6667, 0.1667, 0.383], ["Si", 0.8333, 0.5, 0.383], ["Si", 0.0, 0.8333, 0.383], ["Si", 0.0, 0.3333, 0.383], ["C", 1.0, 0.5, 0.3709], ["C", 0.1667, 0.8333, 0.3709], ["C", 0.0, 0.0, 0.3709], ["C", 0.1667, 0.3333, 0.3709], ["C", 0.3333, 0.6667, 0.3709], ["C", 0.3333, 0.1667, 0.3709], ["C", 0.5, 0.5, 0.3709], ["C", 0.6667, 0.8333, 0.3709], ["C", 0.5, 1.0, 0.3709], ["C", 0.6667, 0.3333, 0.3709], ["C", 0.8333, 0.6667, 0.3709], ["C", 0.8333, 0.1667, 0.3709], ["Si", 1.0, 0.5, 0.3344], ["Si", 0.1667, 0.8333, 0.3344], ["Si", 0.0, 0.0, 0.3344], ["Si", 0.1667, 0.3333, 0.3344], ["Si", 0.3333, 0.6667, 0.3344], ["Si", 0.3333, 0.1667, 0.3344], ["Si", 0.5, 0.5, 0.3344], ["Si", 0.6667, 0.8333, 0.3344], ["Si", 0.5, 1.0, 0.3344], ["Si", 0.6667, 0.3333, 0.3344], ["Si", 0.8333, 0.6667, 0.3344], ["Si", 0.8333, 0.1667, 0.3344], ["C", 0.1667, 0.6667, 0.3222], ["C", 0.3333, 0.0, 0.3222], ["C", 0.1667, 0.1667, 0.3222], ["C", 0.3333, 0.5, 0.3222], ["C", 0.5, 0.8333, 0.3222], ["C", 0.5, 0.3333, 0.3222], ["C", 0.6667, 0.6667, 0.3222], ["C", 0.8333, 0.0, 0.3222], ["C", 0.6667, 0.1667, 0.3222], ["C", 0.8333, 0.5, 0.3222], ["C", 0.0, 0.8333, 0.3222], ["C", 0.0, 0.3333, 0.3222], ["H", 0.1667, 0.6667, 0.3016], ["H", 0.3333, 0.0, 0.3016], ["H", 0.1667, 0.1667, 0.3016], ["H", 0.3333, 0.5, 0.3016], ["H", 0.5, 0.8333, 0.3016], ["H", 0.5, 0.3333, 0.3016], ["H", 0.6667, 0.6667, 0.3016], ["H", 0.8333, 0.0, 0.3016], ["H", 0.6667, 0.1667, 0.3016], ["H", 0.8333, 0.5, 0.3016], ["H", 0.0, 0.8333, 0.3016], ["H", 0.0, 0.3333, 0.3016], ["Si", 0.003, 0.5008, 0.999], ["Si", 0.165, 0.8321, 0.9993], ["Si", 0.9976, 0.0012, 0.0111], ["Si", 0.1628, 0.3305, 0.9999], ["Si", 0.3336, 0.665, 0.9985], ["Si", 0.3312, 0.1655, 0.9989], ["Si", 0.5013, 0.501, 0.9968], ["Si", 0.6635, 0.8331, 0.0002], ["Si", 0.4964, 0.0005, 0.9989], ["Si", 0.6696, 0.3373, 0.9969], ["Si", 0.8305, 0.6745, 0.9984], ["Si", 0.8323, 0.1691, 0.0004], ["C", 0.1672, 0.6672, 0.0116], ["C", 0.3309, 0.9996, 0.0117], ["C", 0.1672, 0.1678, 0.0131], ["C", 0.3325, 0.4971, 0.011], ["C", 0.4981, 0.8344, 0.0118], ["C", 0.5002, 0.3336, 0.0103], ["C", 0.6639, 0.6671, 0.0117], ["C", 0.83, 0.0013, 0.0131], ["C", 0.6651, 0.1683, 0.0113], ["C", 0.8352, 0.5057, 0.0102], ["C", 0.9991, 0.8338, 0.0128], ["C", 0.9987, 0.3334, 0.0124], ["Si", 0.1673, 0.6667, 0.0481], ["Si", 0.3338, 0.9999, 0.0482], ["Si", 0.1686, 0.1685, 0.0498], ["Si", 0.3337, 0.5, 0.0477], ["Si", 0.4989, 0.833, 0.0482], ["Si", 0.5007, 0.3337, 0.0474], ["Si", 0.6651, 0.6654, 0.0481], ["Si", 0.8314, 0.0002, 0.0499], ["Si", 0.666, 0.1676, 0.048], ["Si", 0.833, 0.5006, 0.0475], ["Si", 0.9998, 0.8316, 0.0496], ["Si", 0.9999, 0.3344, 0.0486], ["C", 0.1667, 0.5, 0.0606], ["C", 0.3333, 0.8333, 0.0606], ["C", 0.1667, 1.0, 0.0606], ["C", 0.3333, 0.3333, 0.0606], ["C", 0.5, 0.6667, 0.0606], ["C", 0.5, 0.1667, 0.0606], ["C", 0.6667, 0.5, 0.0606], ["C", 0.8333, 0.8333, 0.0606], ["C", 0.6667, 1.0, 0.0606], ["C", 0.8333, 0.3333, 0.0606], ["C", 0.0, 0.6667, 0.0606], ["C", 0.0, 0.1667, 0.0606], ["Si", 0.1667, 0.5, 0.0972], ["Si", 0.3333, 0.8333, 0.0972], ["Si", 0.1667, 1.0, 0.0972], ["Si", 0.3333, 0.3333, 0.0972], ["Si", 0.5, 0.6667, 0.0972], ["Si", 0.5, 0.1667, 0.0972], ["Si", 0.6667, 0.5, 0.0972], ["Si", 0.8333, 0.8333, 0.0972], ["Si", 0.6667, 1.0, 0.0972], ["Si", 0.8333, 0.3333, 0.0972], ["Si", 0.0, 0.6667, 0.0972], ["Si", 0.0, 0.1667, 0.0972], ["C", 0.1667, 0.6667, 0.1093], ["C", 0.3333, 0.0, 0.1093], ["C", 0.1667, 0.1667, 0.1093], ["C", 0.3333, 0.5, 0.1093], ["C", 0.5, 0.8333, 0.1093], ["C", 0.5, 0.3333, 0.1093], ["C", 0.6667, 0.6667, 0.1093], ["C", 0.8333, 0.0, 0.1093], ["C", 0.6667, 0.1667, 0.1093], ["C", 0.8333, 0.5, 0.1093], ["C", 0.0, 0.8333, 0.1093], ["C", 0.0, 0.3333, 0.1093], ["Si", 0.1667, 0.6667, 0.1457], ["Si", 0.3333, 0.0, 0.1457], ["Si", 0.1667, 0.1667, 0.1457], ["Si", 0.3333, 0.5, 0.1457], ["Si", 0.5, 0.8333, 0.1457], ["Si", 0.5, 0.3333, 0.1457], ["Si", 0.6667, 0.6667, 0.1457], ["Si", 0.8333, 0.0, 0.1457], ["Si", 0.6667, 0.1667, 0.1457], ["Si", 0.8333, 0.5, 0.1457], ["Si", 0.0, 0.8333, 0.1457], ["Si", 0.0, 0.3333, 0.1457], ["C", 1.0, 0.5, 0.1578], ["C", 0.1667, 0.8333, 0.1578], ["C", 0.0, 0.0, 0.1578], ["C", 0.1667, 0.3333, 0.1578], ["C", 0.3333, 0.6667, 0.1578], ["C", 0.3333, 0.1667, 0.1578], ["C", 0.5, 0.5, 0.1578], ["C", 0.6667, 0.8333, 0.1578], ["C", 0.5, 1.0, 0.1578], ["C", 0.6667, 0.3333, 0.1578], ["C", 0.8333, 0.6667, 0.1578], ["C", 0.8333, 0.1667, 0.1578], ["Si", 1.0, 0.5, 0.1943], ["Si", 0.1667, 0.8333, 0.1943], ["Si", 0.0, 0.0, 0.1943], ["Si", 0.1667, 0.3333, 0.1943], ["Si", 0.3333, 0.6667, 0.1943], ["Si", 0.3333, 0.1667, 0.1943], ["Si", 0.5, 0.5, 0.1943], ["Si", 0.6667, 0.8333, 0.1943], ["Si", 0.5, 1.0, 0.1943], ["Si", 0.6667, 0.3333, 0.1943], ["Si", 0.8333, 0.6667, 0.1943], ["Si", 0.8333, 0.1667, 0.1943], ["C", 0.1667, 0.6667, 0.2065], ["C", 0.3333, 0.0, 0.2065], ["C", 0.1667, 0.1667, 0.2065], ["C", 0.3333, 0.5, 0.2065], ["C", 0.5, 0.8333, 0.2065], ["C", 0.5, 0.3333, 0.2065], ["C", 0.6667, 0.6667, 0.2065], ["C", 0.8333, 0.0, 0.2065], ["C", 0.6667, 0.1667, 0.2065], ["C", 0.8333, 0.5, 0.2065], ["C", 0.0, 0.8333, 0.2065], ["C", 0.0, 0.3333, 0.2065], ["H", 0.1667, 0.6667, 0.2271], ["H", 0.3333, 0.0, 0.2271], ["H", 0.1667, 0.1667, 0.2271], ["H", 0.3333, 0.5, 0.2271], ["H", 0.5, 0.8333, 0.2271], ["H", 0.5, 0.3333, 0.2271], ["H", 0.6667, 0.6667, 0.2271], ["H", 0.8333, 0.0, 0.2271], ["H", 0.6667, 0.1667, 0.2271], ["H", 0.8333, 0.5, 0.2271], ["H", 0.0, 0.8333, 0.2271], ["H", 0.0, 0.3333, 0.2271], ["O", 0.0105, 0.4881, 0.9676], ["O", 0.3345, 0.215, 0.8144], ["Sr", 0.2232, 0.551, 0.7499], ["Mg", 0.8428, 0.5229, 0.576], ["O", 0.8521, 0.3238, 0.684], ["O", 0.559, 0.1161, 0.7833], ["Sr", 0.4266, 0.7775, 0.645], ["Sr", 0.8123, 0.2682, 0.7693], ["Sr", 0.8768, 0.0775, 0.8914], ["Mg", 0.3538, 0.5179, 0.5764], ["Mg", 0.9902, 0.3134, 0.9507], ["O", 0.6499, 0.4656, 0.8044], ["Sr", 0.5821, 0.8566, 0.7045], ["O", 0.5153, 0.2946, 0.6138], ["O", 0.1379, 0.9817, 0.6768], ["O", 0.6782, 0.8567, 0.9695], ["O", 0.6792, 0.3429, 0.9655], ["O", 0.6548, 0.403, 0.7336], ["O", 0.1443, 0.829, 0.9684], ["Sr", 0.4771, 0.1797, 0.9387], ["O", 0.329, 0.9956, 0.9069], ["Sr", 0.4843, 0.918, 0.8851], ["O", 0.6441, 0.0862, 0.8547], ["Sr", 0.2426, 0.8494, 0.6953], ["Mg", 0.4816, 0.8158, 0.5808], ["Mg", 0.8659, 0.1824, 0.7084], ["Mg", 0.502, 0.0108, 0.7502], ["O", 0.0461, 0.6647, 0.905], ["Sr", 0.7487, 0.4117, 0.6433], ["O", 0.8356, 0.0143, 0.6895], ["O", 0.1642, 0.6922, 0.6519], ["O", 0.3349, 0.1551, 0.561], ["O", 0.1439, 0.3026, 0.9689], ["Sr", 0.8989, 0.1123, 0.6472], ["Sr", 0.2791, 0.7892, 0.9362], ["Sr", 0.414, 0.4369, 0.6431], ["O", 0.2817, 0.3822, 0.7689], ["O", 0.3268, 0.6648, 0.5598], ["O", 0.1491, 0.3299, 0.6364], ["Sr", 0.0228, 0.3319, 0.5954], ["Sr", 0.8004, 0.708, 0.8261], ["Mg", 0.3251, 0.985, 0.5814], ["O", 0.1122, 0.0636, 0.7457], ["O", 0.695, 0.0917, 0.7325], ["O", 0.9673, 0.8165, 0.7934], ["O", 0.0469, 0.3143, 0.7269], ["Sr", 0.2338, 0.1842, 0.704], ["O", 0.8375, 0.686, 0.5601], ["Sr", 0.6528, 0.1467, 0.5925], ["Sr", 0.1226, 0.5162, 0.8869], ["O", 0.5032, 0.4913, 0.5607], ["O", 0.7016, 0.7374, 0.7329], ["Sr", 0.9045, 0.4917, 0.7192], ["O", 0.4786, 0.9726, 0.6743], ["O", 0.0348, 0.3174, 0.9147], ["O", 0.9865, 0.5227, 0.7633], ["O", 0.1782, 0.946, 0.6096], ["Sr", 0.4286, 0.4756, 0.8069], ["Sr", 0.9624, 0.7997, 0.6461], ["O", 0.8331, 0.1602, 0.9689], ["Sr", 0.9339, 0.891, 0.7131], ["O", 0.4219, 0.8032, 0.7463], ["O", 0.4278, 0.9174, 0.6068], ["O", 0.4453, 0.2921, 0.6768], ["Sr", 0.5854, 0.5394, 0.6999], ["Sr", 0.5501, 0.2182, 0.8237], ["Sr", 0.4307, 0.2525, 0.7632], ["O", 0.1872, 0.3403, 0.5617], ["O", 0.4947, 0.0035, 0.9671], ["O", 0.8806, 0.5991, 0.6101], ["Sr", 0.3143, 0.4743, 0.9391], ["Sr", 0.0268, 0.9738, 0.5825], ["Sr", 0.6782, 0.7455, 0.9322], ["O", 0.0008, 0.5028, 0.5621], ["O", 0.4861, 0.9866, 0.5591], ["O", 0.8402, 0.7096, 0.9676], ["Sr", 0.1223, 0.4667, 0.6698], ["O", 0.5109, 0.5105, 0.9655], ["O", 0.622, 0.753, 0.8089], ["O", 0.6522, 0.8282, 0.5618], ["O", 0.6592, 0.9625, 0.9169], ["O", 0.9252, 0.9669, 0.8505], ["O", 0.1623, 0.8414, 0.5603], ["O", 0.8702, 0.924, 0.617], ["O", 0.395, 0.598, 0.6803], ["Sr", 0.08, 0.0627, 0.8097], ["O", 0.0353, 0.7399, 0.7224], ["O", 0.4454, 0.6363, 0.6063], ["O", 0.6707, 0.3441, 0.5613], ["O", 0.3062, 0.1548, 0.9681], ["Mg", 0.0824, 0.2179, 0.7578], ["Sr", 0.5816, 0.197, 0.7002], ["Sr", 0.1412, 0.7047, 0.6049], ["Sr", 0.8835, 0.5591, 0.9411], ["Mg", 0.6645, 0.0085, 0.9521], ["Sr", 0.0508, 0.9846, 0.9543], ["O", 0.9259, 0.9096, 0.9157], ["Sr", 0.745, 0.0026, 0.8245], ["Sr", 0.0852, 0.8884, 0.8872], ["O", 0.3519, 0.6503, 0.905], ["O", 0.3754, 0.0614, 0.7308], ["Sr", 0.7946, 0.6002, 0.7661], ["O", 0.8275, 0.2589, 0.6224], ["O", 0.7175, 0.6115, 0.6601], ["O", 0.8451, 0.1664, 0.5622], ["Mg", 0.4929, 0.3232, 0.5782], ["Sr", 0.6768, 0.8686, 0.7663], ["O", 0.9176, 0.1301, 0.7859], ["Sr", 0.1525, 0.8644, 0.7603], ["Sr", 0.353, 0.0752, 0.6436], ["O", 0.3363, 0.6613, 0.9676], ["Sr", 0.6986, 0.6955, 0.5997]]}, "structure_after_r2scan": {"lattice_angstrom": [[9.228, 5.328, 0.0], [-9.228, 5.328, 0.0], [0.0, 0.0, 51.832]], "sites_fractional": [["Si", 0.0018, 0.502, 0.5303], ["Si", 0.1684, 0.8338, 0.5295], ["Si", 0.9982, 0.9976, 0.5212], ["Si", 0.1686, 0.3345, 0.5302], ["Si", 0.3308, 0.6661, 0.5286], ["Si", 0.3345, 0.1621, 0.5292], ["Si", 0.5028, 0.4986, 0.5285], ["Si", 0.6613, 0.8297, 0.5299], ["Si", 0.4988, 0.999, 0.528], ["Si", 0.6691, 0.3335, 0.5289], ["Si", 0.8312, 0.668, 0.5284], ["Si", 0.8369, 0.1687, 0.5312], ["C", 0.1655, 0.6665, 0.5168], ["C", 0.3326, 0.9991, 0.516], ["C", 0.1675, 0.1665, 0.5174], ["C", 0.3343, 0.4991, 0.517], ["C", 0.4986, 0.8321, 0.5163], ["C", 0.4999, 0.3305, 0.5168], ["C", 0.6656, 0.667, 0.5164], ["C", 0.8308, 0.9987, 0.5175], ["C", 0.6696, 0.1668, 0.5173], ["C", 0.8346, 0.501, 0.5169], ["C", 0.0006, 0.8321, 0.5161], ["C", 0.0022, 0.3343, 0.5179], ["Si", 0.1666, 0.6666, 0.4805], ["Si", 0.3335, 0.9997, 0.4801], ["Si", 0.1675, 0.1673, 0.4797], ["Si", 0.3333, 0.5002, 0.4805], ["Si", 0.4993, 0.8323, 0.4803], ["Si", 0.5003, 0.3324, 0.4804], ["Si", 0.6655, 0.6662, 0.4803], ["Si", 0.8318, 0.9997, 0.4799], ["Si", 0.6677, 0.1673, 0.4807], ["Si", 0.8334, 0.4996, 0.4806], ["Si", 0.0002, 0.8323, 0.4793], ["Si", 0.0004, 0.3343, 0.481], ["C", 0.1667, 0.5, 0.4681], ["C", 0.3333, 0.8333, 0.4681], ["C", 0.1667, 1.0, 0.4681], ["C", 0.3333, 0.3333, 0.4681], ["C", 0.5, 0.6667, 0.4681], ["C", 0.5, 0.1667, 0.4681], ["C", 0.6667, 0.5, 0.4681], ["C", 0.8333, 0.8333, 0.4681], ["C", 0.6667, 1.0, 0.4681], ["C", 0.8333, 0.3333, 0.4681], ["C", 0.0, 0.6667, 0.4681], ["C", 0.0, 0.1667, 0.4681], ["Si", 0.1667, 0.5, 0.4316], ["Si", 0.3333, 0.8333, 0.4316], ["Si", 0.1667, 1.0, 0.4316], ["Si", 0.3333, 0.3333, 0.4316], ["Si", 0.5, 0.6667, 0.4316], ["Si", 0.5, 0.1667, 0.4316], ["Si", 0.6667, 0.5, 0.4316], ["Si", 0.8333, 0.8333, 0.4316], ["Si", 0.6667, 1.0, 0.4316], ["Si", 0.8333, 0.3333, 0.4316], ["Si", 0.0, 0.6667, 0.4316], ["Si", 0.0, 0.1667, 0.4316], ["C", 0.1667, 0.6667, 0.4194], ["C", 0.3333, 0.0, 0.4194], ["C", 0.1667, 0.1667, 0.4194], ["C", 0.3333, 0.5, 0.4194], ["C", 0.5, 0.8333, 0.4194], ["C", 0.5, 0.3333, 0.4194], ["C", 0.6667, 0.6667, 0.4194], ["C", 0.8333, 0.0, 0.4194], ["C", 0.6667, 0.1667, 0.4194], ["C", 0.8333, 0.5, 0.4194], ["C", 0.0, 0.8333, 0.4194], ["C", 0.0, 0.3333, 0.4194], ["Si", 0.1667, 0.6667, 0.383], ["Si", 0.3333, 0.0, 0.383], ["Si", 0.1667, 0.1667, 0.383], ["Si", 0.3333, 0.5, 0.383], ["Si", 0.5, 0.8333, 0.383], ["Si", 0.5, 0.3333, 0.383], ["Si", 0.6667, 0.6667, 0.383], ["Si", 0.8333, 0.0, 0.383], ["Si", 0.6667, 0.1667, 0.383], ["Si", 0.8333, 0.5, 0.383], ["Si", 0.0, 0.8333, 0.383], ["Si", 0.0, 0.3333, 0.383], ["C", 1.0, 0.5, 0.3709], ["C", 0.1667, 0.8333, 0.3709], ["C", 0.0, 0.0, 0.3709], ["C", 0.1667, 0.3333, 0.3709], ["C", 0.3333, 0.6667, 0.3709], ["C", 0.3333, 0.1667, 0.3709], ["C", 0.5, 0.5, 0.3709], ["C", 0.6667, 0.8333, 0.3709], ["C", 0.5, 1.0, 0.3709], ["C", 0.6667, 0.3333, 0.3709], ["C", 0.8333, 0.6667, 0.3709], ["C", 0.8333, 0.1667, 0.3709], ["Si", 1.0, 0.5, 0.3344], ["Si", 0.1667, 0.8333, 0.3344], ["Si", 0.0, 0.0, 0.3344], ["Si", 0.1667, 0.3333, 0.3344], ["Si", 0.3333, 0.6667, 0.3344], ["Si", 0.3333, 0.1667, 0.3344], ["Si", 0.5, 0.5, 0.3344], ["Si", 0.6667, 0.8333, 0.3344], ["Si", 0.5, 1.0, 0.3344], ["Si", 0.6667, 0.3333, 0.3344], ["Si", 0.8333, 0.6667, 0.3344], ["Si", 0.8333, 0.1667, 0.3344], ["C", 0.1667, 0.6667, 0.3222], ["C", 0.3333, 0.0, 0.3222], ["C", 0.1667, 0.1667, 0.3222], ["C", 0.3333, 0.5, 0.3222], ["C", 0.5, 0.8333, 0.3222], ["C", 0.5, 0.3333, 0.3222], ["C", 0.6667, 0.6667, 0.3222], ["C", 0.8333, 0.0, 0.3222], ["C", 0.6667, 0.1667, 0.3222], ["C", 0.8333, 0.5, 0.3222], ["C", 0.0, 0.8333, 0.3222], ["C", 0.0, 0.3333, 0.3222], ["H", 0.1667, 0.6667, 0.3016], ["H", 0.3333, 0.0, 0.3016], ["H", 0.1667, 0.1667, 0.3016], ["H", 0.3333, 0.5, 0.3016], ["H", 0.5, 0.8333, 0.3016], ["H", 0.5, 0.3333, 0.3016], ["H", 0.6667, 0.6667, 0.3016], ["H", 0.8333, 0.0, 0.3016], ["H", 0.6667, 0.1667, 0.3016], ["H", 0.8333, 0.5, 0.3016], ["H", 0.0, 0.8333, 0.3016], ["H", 0.0, 0.3333, 0.3016], ["Si", 0.0023, 0.5004, 0.9989], ["Si", 0.165, 0.8324, 0.9994], ["Si", 0.9975, 0.0009, 0.0108], ["Si", 0.1615, 0.3296, 0.9999], ["Si", 0.3331, 0.6649, 0.9985], ["Si", 0.3301, 0.1647, 0.999], ["Si", 0.5007, 0.5003, 0.9968], ["Si", 0.6635, 0.8321, 0.0006], ["Si", 0.4953, 0.9988, 0.9993], ["Si", 0.6676, 0.3348, 0.997], ["Si", 0.8298, 0.6733, 0.9987], ["Si", 0.8312, 0.1678, 0.0005], ["C", 0.1667, 0.6668, 0.0115], ["C", 0.3306, 0.9993, 0.0118], ["C", 0.1665, 0.1674, 0.0131], ["C", 0.332, 0.4968, 0.0108], ["C", 0.4976, 0.8332, 0.0119], ["C", 0.4994, 0.333, 0.0102], ["C", 0.6633, 0.6659, 0.0118], ["C", 0.8302, 0.0007, 0.0133], ["C", 0.6642, 0.1669, 0.0114], ["C", 0.8341, 0.5041, 0.01], ["C", 0.9986, 0.8334, 0.0128], ["C", 0.9978, 0.333, 0.0123], ["Si", 0.1672, 0.6667, 0.0479], ["Si", 0.3337, 0.9998, 0.0481], ["Si", 0.1684, 0.1682, 0.0498], ["Si", 0.3334, 0.4997, 0.0476], ["Si", 0.4987, 0.8326, 0.0481], ["Si", 0.5005, 0.3334, 0.0473], ["Si", 0.6648, 0.665, 0.0481], ["Si", 0.8314, 0.0001, 0.05], ["Si", 0.6659, 0.1674, 0.0479], ["Si", 0.8328, 0.5004, 0.0473], ["Si", 0.9998, 0.8317, 0.0496], ["Si", 0.9996, 0.3342, 0.0484], ["C", 0.1667, 0.5, 0.0606], ["C", 0.3333, 0.8333, 0.0606], ["C", 0.1667, 1.0, 0.0606], ["C", 0.3333, 0.3333, 0.0606], ["C", 0.5, 0.6667, 0.0606], ["C", 0.5, 0.1667, 0.0606], ["C", 0.6667, 0.5, 0.0606], ["C", 0.8333, 0.8333, 0.0606], ["C", 0.6667, 1.0, 0.0606], ["C", 0.8333, 0.3333, 0.0606], ["C", 0.0, 0.6667, 0.0606], ["C", 0.0, 0.1667, 0.0606], ["Si", 0.1667, 0.5, 0.0972], ["Si", 0.3333, 0.8333, 0.0972], ["Si", 0.1667, 1.0, 0.0972], ["Si", 0.3333, 0.3333, 0.0972], ["Si", 0.5, 0.6667, 0.0972], ["Si", 0.5, 0.1667, 0.0972], ["Si", 0.6667, 0.5, 0.0972], ["Si", 0.8333, 0.8333, 0.0972], ["Si", 0.6667, 1.0, 0.0972], ["Si", 0.8333, 0.3333, 0.0972], ["Si", 0.0, 0.6667, 0.0972], ["Si", 0.0, 0.1667, 0.0972], ["C", 0.1667, 0.6667, 0.1093], ["C", 0.3333, 0.0, 0.1093], ["C", 0.1667, 0.1667, 0.1093], ["C", 0.3333, 0.5, 0.1093], ["C", 0.5, 0.8333, 0.1093], ["C", 0.5, 0.3333, 0.1093], ["C", 0.6667, 0.6667, 0.1093], ["C", 0.8333, 0.0, 0.1093], ["C", 0.6667, 0.1667, 0.1093], ["C", 0.8333, 0.5, 0.1093], ["C", 0.0, 0.8333, 0.1093], ["C", 0.0, 0.3333, 0.1093], ["Si", 0.1667, 0.6667, 0.1457], ["Si", 0.3333, 0.0, 0.1457], ["Si", 0.1667, 0.1667, 0.1457], ["Si", 0.3333, 0.5, 0.1457], ["Si", 0.5, 0.8333, 0.1457], ["Si", 0.5, 0.3333, 0.1457], ["Si", 0.6667, 0.6667, 0.1457], ["Si", 0.8333, 0.0, 0.1457], ["Si", 0.6667, 0.1667, 0.1457], ["Si", 0.8333, 0.5, 0.1457], ["Si", 0.0, 0.8333, 0.1457], ["Si", 0.0, 0.3333, 0.1457], ["C", 1.0, 0.5, 0.1578], ["C", 0.1667, 0.8333, 0.1578], ["C", 0.0, 0.0, 0.1578], ["C", 0.1667, 0.3333, 0.1578], ["C", 0.3333, 0.6667, 0.1578], ["C", 0.3333, 0.1667, 0.1578], ["C", 0.5, 0.5, 0.1578], ["C", 0.6667, 0.8333, 0.1578], ["C", 0.5, 1.0, 0.1578], ["C", 0.6667, 0.3333, 0.1578], ["C", 0.8333, 0.6667, 0.1578], ["C", 0.8333, 0.1667, 0.1578], ["Si", 1.0, 0.5, 0.1943], ["Si", 0.1667, 0.8333, 0.1943], ["Si", 0.0, 0.0, 0.1943], ["Si", 0.1667, 0.3333, 0.1943], ["Si", 0.3333, 0.6667, 0.1943], ["Si", 0.3333, 0.1667, 0.1943], ["Si", 0.5, 0.5, 0.1943], ["Si", 0.6667, 0.8333, 0.1943], ["Si", 0.5, 1.0, 0.1943], ["Si", 0.6667, 0.3333, 0.1943], ["Si", 0.8333, 0.6667, 0.1943], ["Si", 0.8333, 0.1667, 0.1943], ["C", 0.1667, 0.6667, 0.2065], ["C", 0.3333, 0.0, 0.2065], ["C", 0.1667, 0.1667, 0.2065], ["C", 0.3333, 0.5, 0.2065], ["C", 0.5, 0.8333, 0.2065], ["C", 0.5, 0.3333, 0.2065], ["C", 0.6667, 0.6667, 0.2065], ["C", 0.8333, 0.0, 0.2065], ["C", 0.6667, 0.1667, 0.2065], ["C", 0.8333, 0.5, 0.2065], ["C", 0.0, 0.8333, 0.2065], ["C", 0.0, 0.3333, 0.2065], ["H", 0.1667, 0.6667, 0.2271], ["H", 0.3333, 0.0, 0.2271], ["H", 0.1667, 0.1667, 0.2271], ["H", 0.3333, 0.5, 0.2271], ["H", 0.5, 0.8333, 0.2271], ["H", 0.5, 0.3333, 0.2271], ["H", 0.6667, 0.6667, 0.2271], ["H", 0.8333, 0.0, 0.2271], ["H", 0.6667, 0.1667, 0.2271], ["H", 0.8333, 0.5, 0.2271], ["H", 0.0, 0.8333, 0.2271], ["H", 0.0, 0.3333, 0.2271], ["O", 0.0102, 0.4883, 0.9673], ["O", 0.3563, 0.1901, 0.8165], ["Sr", 0.2322, 0.5197, 0.7521], ["Mg", 0.838, 0.5201, 0.5764], ["O", 0.8746, 0.2833, 0.6843], ["O", 0.5813, 0.0833, 0.7837], ["Sr", 0.4349, 0.7495, 0.6425], ["Sr", 0.838, 0.2366, 0.7684], ["Sr", 0.8652, 0.0692, 0.891], ["Mg", 0.3538, 0.5112, 0.5762], ["Mg", 0.9863, 0.3106, 0.9509], ["O", 0.6657, 0.4341, 0.8036], ["Sr", 0.5995, 0.8212, 0.7038], ["O", 0.516, 0.2786, 0.6123], ["O", 0.1693, 0.9515, 0.6761], ["O", 0.68, 0.8561, 0.9699], ["O", 0.6748, 0.3367, 0.9655], ["O", 0.6763, 0.3699, 0.7339], ["O", 0.1444, 0.831, 0.9685], ["Sr", 0.4703, 0.1675, 0.9392], ["O", 0.327, 0.9855, 0.9066], ["Sr", 0.4812, 0.9047, 0.8853], ["O", 0.6724, 0.0658, 0.8569], ["Sr", 0.2575, 0.8036, 0.6924], ["Mg", 0.4825, 0.8219, 0.5787], ["Mg", 0.887, 0.1425, 0.7098], ["Mg", 0.5173, 0.9748, 0.7501], ["O", 0.0293, 0.6508, 0.9043], ["Sr", 0.7504, 0.4178, 0.6447], ["O", 0.8558, 0.9814, 0.6882], ["O", 0.1784, 0.6642, 0.6479], ["O", 0.334, 0.1572, 0.561], ["O", 0.1415, 0.3012, 0.9689], ["Sr", 0.8642, 0.0987, 0.6483], ["Sr", 0.2667, 0.779, 0.9361], ["Sr", 0.3983, 0.3954, 0.6404], ["O", 0.2997, 0.3413, 0.7676], ["O", 0.3272, 0.6608, 0.5602], ["O", 0.1399, 0.2881, 0.6296], ["Sr", 0.0202, 0.3414, 0.5942], ["Sr", 0.8143, 0.6789, 0.8263], ["Mg", 0.3267, 0.988, 0.5813], ["O", 0.1001, 0.0156, 0.742], ["O", 0.7076, 0.0501, 0.732], ["O", 0.9871, 0.7888, 0.7945], ["O", 0.0377, 0.2832, 0.7329], ["Sr", 0.2605, 0.1369, 0.7061], ["O", 0.835, 0.6776, 0.5592], ["Sr", 0.6545, 0.1486, 0.5928], ["Sr", 0.1096, 0.5055, 0.8867], ["O", 0.505, 0.4906, 0.5602], ["O", 0.7154, 0.6993, 0.7334], ["Sr", 0.9247, 0.4557, 0.7195], ["O", 0.5036, 0.9444, 0.6734], ["O", 0.0236, 0.3098, 0.9147], ["O", 0.0002, 0.496, 0.7656], ["O", 0.1853, 0.9525, 0.6104], ["Sr", 0.4456, 0.4447, 0.8061], ["Sr", 0.9696, 0.8146, 0.6454], ["O", 0.8302, 0.1573, 0.969], ["Sr", 0.9337, 0.8259, 0.7078], ["O", 0.4396, 0.7683, 0.745], ["O", 0.431, 0.9107, 0.6067], ["O", 0.4783, 0.2729, 0.6745], ["Sr", 0.5904, 0.5004, 0.7018], ["Sr", 0.5727, 0.191, 0.824], ["Sr", 0.4727, 0.2337, 0.7643], ["O", 0.1837, 0.3335, 0.5617], ["O", 0.4915, 0.999, 0.9674], ["O", 0.8704, 0.6005, 0.6106], ["Sr", 0.312, 0.4733, 0.9397], ["Sr", 0.0666, 0.0497, 0.5892], ["Sr", 0.6783, 0.7417, 0.9334], ["O", 0.9986, 0.5057, 0.562], ["O", 0.4875, 0.991, 0.5591], ["O", 0.8396, 0.7074, 0.9678], ["Sr", 0.124, 0.4358, 0.6643], ["O", 0.5111, 0.51, 0.9654], ["O", 0.635, 0.7205, 0.8088], ["O", 0.6501, 0.8294, 0.561], ["O", 0.652, 0.9521, 0.9175], ["O", 0.9353, 0.932, 0.8507], ["O", 0.1665, 0.8429, 0.5603], ["O", 0.8664, 0.9288, 0.6171], ["O", 0.3945, 0.559, 0.676], ["Sr", 0.0991, 0.0327, 0.8117], ["O", 0.0652, 0.7045, 0.7219], ["O", 0.451, 0.6086, 0.6071], ["O", 0.6717, 0.3415, 0.5609], ["O", 0.3031, 0.1539, 0.9681], ["Mg", 0.095, 0.1772, 0.758], ["Sr", 0.6054, 0.1655, 0.6999], ["Sr", 0.1348, 0.7084, 0.6033], ["Sr", 0.8731, 0.5501, 0.9416], ["Mg", 0.6608, 0.0038, 0.9527], ["Sr", 0.0459, 0.9825, 0.9547], ["O", 0.9214, 0.9053, 0.9162], ["Sr", 0.7559, 0.9703, 0.8242], ["Sr", 0.0765, 0.8813, 0.887], ["O", 0.3402, 0.6417, 0.9041], ["O", 0.3952, 0.0386, 0.7318], ["Sr", 0.8194, 0.5728, 0.7665], ["O", 0.8323, 0.2722, 0.6228], ["O", 0.7809, 0.6217, 0.6719], ["O", 0.8454, 0.1667, 0.5622], ["Mg", 0.4967, 0.3236, 0.5775], ["Sr", 0.7004, 0.8399, 0.7655], ["O", 0.9373, 0.0966, 0.7876], ["Sr", 0.1664, 0.845, 0.7585], ["Sr", 0.3749, 0.0521, 0.6436], ["O", 0.336, 0.6612, 0.9675], ["Sr", 0.7097, 0.7091, 0.5955]]}, "definitions": "The barrier for holes is the channel's valence edge less the insulator's, and that for electrons is the insulator's conduction edge less the channel's. By our own rule, the glass's valence edge passes over one filled level for every 20 anions, which in oxides usually puts it 0.2 to 0.7 eV under the highest, and with nitrogen can put it further. Its conduction edge passes over up to as many empty levels that are spread over fewer than ten atoms.", "run_times": ["r²SCAN and HSE06 on the channel's crystal (8 atoms): 8 s on 16 vCPUs (Intel Xeon).", "melt, quench and vibrations of the glass with PET-MAD, 6 runs (110 atoms): 1,701 to 2,383 s each on 4 vCPUs (AMD EPYC).", "r²SCAN relaxation of the glass in the DFT code, 6 runs (110 atoms): 141 to 866 s each on 16 vCPUs (AMD EPYC, Intel Xeon).", "levels of the glass in the DFT code, once with HSE06 and twice with dielectric-dependent PBE0, 6 runs (110 atoms): 374 to 1,524 s each on 16 vCPUs (AMD EPYC, Intel Xeon).", "melt and quench of the insulator on the channel with PET-MAD, 10 runs (280 atoms): 1,104 to 1,965 s each on 16 vCPUs (AMD EPYC).", "r²SCAN relaxation of the stack in the DFT code, 10 runs (376 atoms): 377 to 716 s each on 16 vCPUs (Intel Xeon)."]}